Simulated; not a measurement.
{"material": "amorphous Si₅₄B₄₀Li₆ oxide", "nominal_atomic_percent": {"B": 14.76, "Li": 2.21, "O": 63.1, "Si": 19.93}, "how_its_cells_were_made": "The learned potential PET-MAD-S 1.6 cooled 6 melts of about 100 atoms (starting temperature 4100 to 4500 K) at 110 to 120 K/ps, with its pressure corrected to DFT's, to 45% of their starting temperature, and then to 300 K in a few ps. VASP, in r²SCAN+rVV10 without spin, then relaxed each glass's atoms and volume at 0 K. Springs kept the hot anions from pairing. So fast a quench leaves more disorder than a real glass has, and the composition may really crystallise or unmix.", "cell": "Number 2 of 6. One cell's values scatter about the glass's.", "atoms_in_the_cell": {"B": 16, "Li": 2, "O": 65, "Si": 20}, "structure": {"method": "A learned potential's quench, last relaxed in r²SCAN+rVV10 by our DFT code.", "cubic_cell_side_angstrom": 11.189, "positions_angstrom": {"B": [[4.63, 3.21, 10.69], [7.49, 0.03, 1.66], [5.98, 1.81, 0.98], [5.55, 6.78, 7.07], [8.48, 9.15, 10.23], [4.75, 5.34, 3.13], [1.39, 5.13, 2.9], [0.01, 8.0, 4.87], [3.13, 4.01, 4.4], [6.45, 3.28, 5.25], [7.66, 6.76, 10.22], [0.83, 2.77, 8.91], [4.22, 7.2, 4.83], [2.94, 3.77, 9.03], [6.72, 2.89, 9.45], [10.6, 5.8, 3.77]], "Li": [[9.63, 11.11, 10.96], [9.69, 3.09, 8.03]], "O": [[6.78, 1.54, 9.69], [2.74, 10.83, 5.22], [5.49, 5.26, 2.0], [10.72, 3.13, 9.62], [8.09, 9.56, 6.3], [6.93, 2.76, 1.34], [2.68, 8.62, 0.64], [1.74, 1.83, 9.66], [6.22, 0.49, 1.1], [8.94, 0.73, 5.27], [0.01, 0.08, 9.73], [0.0, 4.98, 2.86], [7.67, 7.01, 5.54], [5.74, 3.65, 9.98], [3.48, 8.34, 4.82], [4.75, 6.64, 5.97], [7.65, 3.54, 8.65], [4.76, 2.28, 0.48], [7.03, 4.48, 4.86], [6.8, 2.1, 4.72], [9.34, 7.74, 1.71], [8.37, 8.87, 3.81], [0.2, 1.83, 0.58], [3.05, 3.22, 5.49], [4.32, 4.18, 3.73], [10.17, 10.88, 7.34], [8.9, 2.42, 3.14], [7.66, 0.53, 7.57], [2.56, 6.38, 10.59], [5.55, 3.25, 6.27], [1.62, 10.93, 7.61], [0.26, 9.35, 1.4], [3.88, 8.47, 9.49], [7.13, 6.05, 0.05], [0.18, 6.92, 4.05], [2.05, 5.79, 1.91], [3.41, 3.72, 10.33], [1.96, 11.11, 0.46], [3.8, 1.26, 7.02], [7.58, 8.14, 10.19], [8.66, 4.95, 6.85], [4.42, 6.57, 3.64], [0.94, 8.97, 4.9], [1.63, 3.91, 8.66], [3.87, 3.66, 8.03], [8.21, 10.44, 9.8], [7.5, 0.2, 3.1], [6.2, 5.66, 7.57], [10.09, 8.09, 5.66], [2.38, 9.9, 2.86], [7.79, 9.83, 1.34], [4.88, 7.26, 0.38], [5.72, 7.96, 7.73], [0.74, 4.44, 0.23], [9.4, 3.48, 0.74], [3.91, 9.82, 7.27], [6.78, 7.54, 2.22], [8.63, 0.87, 1.04], [5.76, 10.33, 8.98], [0.17, 6.96, 0.26], [8.25, 6.11, 9.17], [9.78, 8.97, 10.64], [1.98, 4.59, 3.99], [9.41, 5.49, 4.32], [0.23, 1.99, 7.77]], "Si": [[1.38, 5.89, 0.41], [8.19, 5.47, 5.36], [10.84, 3.28, 0.03], [0.22, 0.39, 8.09], [3.52, 7.68, 10.84], [1.06, 0.89, 10.75], [3.01, 11.06, 6.79], [6.06, 6.54, 1.18], [7.61, 5.1, 8.1], [1.84, 9.76, 1.36], [4.83, 9.15, 8.38], [8.5, 2.41, 1.56], [8.06, 1.34, 4.04], [2.41, 9.47, 4.41], [4.06, 2.82, 6.69], [7.05, 0.1, 9.01], [10.5, 8.22, 0.71], [8.03, 8.55, 2.27], [8.74, 11.02, 6.59], [8.54, 8.37, 5.32]]}}, "density": {"method": "The volume that VASP's r²SCAN+rVV10 gave after the learned potential's quench.", "known_error": "It was 4% from the measured density (root mean square) in 45 oxide glasses and dense films.", "g_per_cm3": 2.12}, "thermal_conductivity": {"method": "Calculated by the harmonic theory of Allen and Feldman, in r²SCAN+rVV10 without spin, by our plane-wave PAW DFT code. That relaxed the cell's atoms again at its volume, to 0.003 eV/Å, and found its force constants by perturbation theory, at 500 eV and Γ. They were interpolated to 4×4×4 wavevectors, with the long-ranged forces of the Born charges. A mode's diffusivity sums its couplings to the others by the heat flux, and we gave that sum's delta function a Gaussian's standard deviation of 1.7 meV, which is four spacings of the lower half of the modes. The modes have Bose–Einstein statistics, and the structure is frozen at every temperature. Anharmonicity, the long free paths of sound waves, any electrons' heat and a film's interfaces are left out.", "known_error": "It usually reads low, and it failed its check on films. For about 55 bulk oxide glasses at room temperature, it gave a median 0.8 of the measured value, and 0.65 to 1.1 for eight in ten. About a quarter of those were measured as diffusivities, which we multiplied by our own heat capacities. For 19 oxide and nitride films the median was 0.8 too, but that range was 0.5 to 1.6, and it predicted the changes between one laboratory's films no better than assuming none. In–Zn and In–Ga–Zn oxides read 0.45 to 0.75, and no oxide of Hf or Zr could be checked. Other temperatures are nearly unchecked, and the cold values can be much lower still, as Si₃N₄'s was at 100 K.", "at_300_k_w_per_m_k": 0.807, "along_x_y_and_z_at_300_k_w_per_m_k": [0.836, 0.77, 0.815], "by_temperature_w_per_m_k": {"100 K": 0.393, "150 K": 0.548, "200 K": 0.66, "250 K": 0.743, "300 K": 0.807, "400 K": 0.898, "500 K": 0.958, "600 K": 1.0}}, "dielectric_response": {"method": "Perturbation theory in r²SCAN+rVV10 by our DFT code, on a shifted 2×2×2 mesh, with the ions' part from the harmonic modes at Γ. One soft mode can dominate that part in a cell.", "known_error": "These weren't themselves checked against measurements. In 356 oxide cells both constants were a median 2% above those of a method in VASP, whose static constant erred by about 25% against measured oxides. That one was 1.6 to 1.8 times too high for five of nine films with much La or Zr, and only 0.4 to 0.6 of the four highest measured constants, those of Nb₂O₅, SrTa₂O₆, LaLuO₃ and a bismuth borate.", "electronic_dielectric_constant": 2.17, "static_dielectric_constant": 3.96, "mean_born_charges_e": {"B": 2.27, "Li": 1.07, "O": -1.59, "Si": 3.25}}, "run_times": ["r²SCAN+rVV10 relaxation, perturbation theory with a field and Allen–Feldman sums in our DFT code (103 atoms): 414 s on 16 vCPUs (AMD EPYC)."]}